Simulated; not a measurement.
{"material": "Pm-3m Cu₃Au(110) on Pm-3m MgAg(110)", "family": "joints between two conductors", "design": {"substrate": "MgAg", "film": "Cu3Au", "fit": 1}, "method": "One abrupt interface between two stoichiometric slabs in vacuum, at 0 K, with the film strained to the substrate. Indices are on the axes of each space group's standard setting. Each crystal was relaxed beforehand in r²SCAN+rVV10 in VASP. The learned potential PET-MAD ranked its faces and endings, and with D3 chose the arrangement, and but for magnetic metals and some other magnets set the film's thinning and inner displacements and each slab's far face, which DFT holds as they are. r²SCAN+rVV10 in our DFT code (PAW, 480 eV, dipole correction) relaxed up to 6 Å on each side of the interface, and the same atoms of each slab alone, for up to three pairs of endings. The values are those of the pair with the highest work of separation less the cost of its two cuts, which is the potential's less what the bare slabs gain in DFT.", "check_against_measurements": {"summary": "The works were compared with published values for 30 pairs. The 6 pairs of solid elements, whose values rest on estimated surface energies, were 0.27 J/m² off (root mean square), but the 24 of a metal on a carbide, nitride or boride, mostly measured as liquid drops and then raised by 28% (the median by which the solid metals' calculated surface energies exceed their liquids' measured surface tensions), were 1.3 J/m² too high on average, and their differences hardly beat predicting none (1.15 against 1.26 J/m²). The work functions of 41 faces, nearly all of elements, were 0.31 eV off, and 0.11 eV too low on average. Works between other compounds, and the distance, are unchecked. About a fifth of the library was added after this comparison: most of its magnets, ordered alloys and semimetals, every crystal of over 24 atoms, and those with Pr, Nd or a noble gas.", "properties": {"work of separation": {"bar": "missed, with an error in a change of 1.18 J/m², against a bar of 0.45 and 1.44 for predicting no change", "least_change_taken_as_resolved": "1.45 J/m²"}, "contact potential": {"bar": "missed, with an error in a change of 0.41 eV, against a bar of 0.30 and 0.82 for predicting no change", "least_change_taken_as_resolved": "0.45 eV"}}}, "warnings": ["Nothing tests how far the two crystals would react in time, or whether this interface could be grown. Other faces, endings or oxygen contents can give very different values."], "substrate": {"formula": "MgAg", "space_group": "Pm-3m", "lattice_lengths_A": [3.286, 3.286, 3.286], "face": "(110)", "cells_in_the_ending": 1, "outer_planes_before_relaxing": "MgAg, MgAg at 2.3 Å", "on_the_relaxed_bare_face": "each element's outermost atom lies at a depth of 0.0 Å for Mg and 0.2 Å for Ag", "bare_work_function_eV": 4.18}, "film": {"formula": "Cu3Au", "space_group": "Pm-3m", "lattice_lengths_A": [3.726, 3.726, 3.726], "face": "(110)", "cells_in_the_ending": 1, "outer_planes_before_relaxing": "CuAu, Cu₂ at 1.3 Å, CuAu at 2.6 Å", "on_the_relaxed_bare_face": "each element's outermost atom lies at a depth of 0.0 Å for Au and 0.0 Å for Cu", "note": "The lattice lengths are the unstrained crystal's, and the bare levels the strained film's.", "bare_work_function_eV": 4.68}, "fit": "3 cells of Cu₃Au(110) on 4 of MgAg(110), with [1-11] along [001], in 61.1 Å² and 100 atoms; the film is strained by +1.8% and +1.8% in the plane and −1.2% along its normal", "values": {"work_of_separation_J_per_m2": 2.6, "shortest_distance_across_A": 2.63, "contact_potential_eV": 0.5}, "standard_errors": {"work_of_separation_J_per_m2": 0.05, "contact_potential_eV": 0.09, "shortest_distance_across_A": 0.04}, "definitions": {"work_of_separation_J_per_m2": "The energy to part the interface into two relaxed slabs, with the film still strained.", "shortest_distance_across_A": "The shortest distance between an atom of the substrate and one of the film.", "contact_potential_eV": "The film's work function less the substrate's, on the bare faces that join.", "standard_errors": "Rough allowances for tied endings, a field in a slab, charge in r²SCAN's bands or a semimetal's gap on the k-mesh. They aren't statistical, and leave out the method's own error."}, "search": ["the learned potential PET-MAD, with D3's dispersion, relaxed 32 placings of 2 pairs of endings, and has a work of separation of 2.87 J/m² for this one", "MgAg ends, before relaxing and in one cell of its face, in MgAg, MgAg at 2.3 Å", "Cu₃Au ends, before relaxing and in one cell of its face, in CuAu, Cu₂ at 1.3 Å, CuAu at 2.6 Å"], "other_endings": ["in the same DFT with Cu₃Au ending in Cu₂, CuAu at 1.3 Å, Cu₂ at 2.6 Å, which ranks 0.10 J/m² behind: contact potential +0.31 eV and work of separation 2.49 J/m², with a bare work function of 4.49 eV for Cu₃Au and Cu–Mg nearest across (its joined cell's furthest atom, of Ag, moved 0.30 Å)", "another pair of endings ties with the first, in this ranking or in the potential's alone, so its values could have come first"], "bonding": "shortest distance across 2.63 Å (Au–Mg, the film's atom first); contacts within 1.17 times their covalent radii and 0.7 Å of both atoms' shortest: Au–Mg 9.8 per nm² at 2.63–3.13 Å, Cu–Ag 13.1 per nm² at 2.64–3.19 Å, Cu–Mg 13.1 per nm² at 2.64–3.14 Å, Au–Ag 9.8 per nm² at 2.74–3.26 Å", "structure": {"cell_A": [[6.572, 0.0, 0.0], [0.0, 9.294, 0.0], [0.0, 0.0, 35.84]], "symbols": "Mg Ag Mg Ag Mg Ag Mg Ag Mg Ag Mg Ag Mg Ag Mg Ag Mg Ag Mg Ag Mg Ag Mg Ag Mg Ag Mg Ag Mg Ag Mg Ag Mg Ag Mg Ag Mg Ag Mg Ag Cu Cu Cu Au Cu Cu Cu Au Cu Cu Cu Au Cu Cu Cu Au Cu Cu Cu Au Cu Cu Cu Au Cu Cu Cu Au Cu Cu Cu Au Cu Cu Cu Au Cu Cu Cu Au Cu Cu Cu Au Cu Cu Cu Au Cu Cu Cu Au Cu Cu Cu Au Cu Cu Cu Au", "substrate_atoms": 40, "positions_from_the_learned_potential_A": [[0.0, 0.0, 6.56], [1.64, 2.32, 6.77], [0.0, 2.32, 8.99], [1.64, 9.29, 8.91], [0.0, 0.0, 11.25], [1.64, 2.32, 11.25], [0.03, 2.32, 13.51], [1.72, 0.05, 13.54], [0.03, 9.25, 15.69], [1.6, 2.18, 16.01], [0.0, 4.65, 6.56], [1.64, 6.97, 6.77], [0.0, 6.97, 8.99], [1.64, 4.65, 8.91], [0.0, 4.65, 11.25], [1.64, 6.97, 11.25], [0.07, 6.97, 13.5], [1.71, 4.67, 13.56], [6.55, 4.54, 15.7], [1.35, 6.86, 16.19], [3.29, 0.0, 6.56], [4.93, 2.32, 6.77], [3.29, 2.32, 8.99], [4.93, 9.29, 8.91], [3.29, 0.0, 11.25], [4.93, 2.32, 11.25], [3.22, 2.33, 13.56], [4.85, 9.27, 13.57], [3.41, 0.05, 16.13], [4.89, 2.4, 15.62], [3.29, 4.65, 6.56], [4.93, 6.97, 6.77], [3.29, 6.97, 8.99], [4.93, 4.65, 8.91], [3.29, 4.65, 11.25], [4.93, 6.97, 11.25], [3.22, 6.99, 13.65], [4.83, 4.64, 13.57], [3.41, 4.77, 16.16], [5.08, 6.98, 15.63], [1.27, 6.63, 29.28], [5.83, 8.05, 29.28], [5.74, 5.79, 28.25], [3.55, 7.34, 28.3], [5.72, 8.13, 26.86], [1.38, 6.55, 26.86], [3.55, 7.34, 25.64], [5.74, 5.79, 25.62], [1.36, 6.57, 24.33], [5.74, 8.12, 24.33], [5.74, 5.79, 23.03], [3.55, 7.34, 23.03], [5.74, 8.11, 21.74], [1.36, 6.57, 21.75], [3.55, 7.33, 20.45], [5.75, 5.79, 20.46], [1.36, 6.58, 19.14], [5.74, 8.12, 19.12], [5.77, 5.82, 17.89], [3.54, 7.28, 17.87], [3.46, 0.43, 29.28], [1.45, 1.85, 29.28], [1.36, 8.89, 28.25], [5.74, 1.14, 28.3], [1.34, 1.93, 26.86], [3.57, 0.35, 26.86], [5.74, 1.14, 25.64], [1.36, 8.89, 25.62], [3.55, 0.37, 24.33], [1.36, 1.92, 24.33], [1.36, 8.89, 23.03], [5.74, 1.14, 23.03], [1.36, 1.92, 21.74], [3.55, 0.37, 21.74], [5.75, 1.15, 20.45], [1.36, 8.89, 20.46], [3.57, 0.33, 19.15], [1.35, 1.93, 19.12], [1.41, 8.96, 17.91], [5.74, 1.14, 17.88], [5.65, 3.53, 29.28], [3.64, 4.95, 29.28], [3.55, 2.69, 28.25], [1.36, 4.24, 28.3], [3.53, 5.03, 26.86], [5.76, 3.45, 26.86], [1.36, 4.24, 25.64], [3.55, 2.69, 25.62], [5.74, 3.47, 24.33], [3.55, 5.02, 24.33], [3.55, 2.69, 23.03], [1.36, 4.24, 23.03], [3.55, 5.01, 21.74], [5.74, 3.47, 21.74], [1.36, 4.24, 20.46], [3.55, 2.68, 20.44], [5.73, 3.48, 19.1], [3.58, 4.99, 19.16], [3.51, 2.6, 17.86], [1.39, 4.28, 17.89]], "relaxed_positions_A": [[0.0, 0.0, 6.56], [1.64, 2.32, 6.77], [0.0, 2.32, 8.99], [1.64, 9.29, 8.91], [0.0, 0.0, 11.25], [1.64, 2.32, 11.25], [0.03, 2.32, 13.55], [1.72, 0.03, 13.58], [0.02, 9.26, 15.75], [1.61, 2.2, 16.07], [0.0, 4.65, 6.56], [1.64, 6.97, 6.77], [0.0, 6.97, 8.99], [1.64, 4.65, 8.91], [0.0, 4.65, 11.25], [1.64, 6.97, 11.25], [0.06, 6.96, 13.53], [1.71, 4.66, 13.6], [6.55, 4.54, 15.77], [1.39, 6.88, 16.21], [3.29, 0.0, 6.56], [4.93, 2.32, 6.77], [3.29, 2.32, 8.99], [4.93, 9.29, 8.91], [3.29, 0.0, 11.25], [4.93, 2.32, 11.25], [3.22, 2.33, 13.59], [4.85, 9.27, 13.6], [3.41, 0.04, 16.19], [4.87, 2.39, 15.68], [3.29, 4.65, 6.56], [4.93, 6.97, 6.77], [3.29, 6.97, 8.99], [4.93, 4.65, 8.91], [3.29, 4.65, 11.25], [4.93, 6.97, 11.25], [3.22, 6.97, 13.67], [4.84, 4.63, 13.62], [3.39, 4.77, 16.21], [5.07, 6.97, 15.69], [1.28, 6.63, 29.35], [5.84, 8.05, 29.35], [5.75, 5.79, 28.32], [3.56, 7.34, 28.38], [5.73, 8.13, 26.93], [1.39, 6.55, 26.93], [3.56, 7.34, 25.71], [5.75, 5.79, 25.69], [1.37, 6.57, 24.4], [5.75, 8.11, 24.4], [5.75, 5.79, 23.1], [3.56, 7.34, 23.1], [5.75, 8.12, 21.81], [1.37, 6.57, 21.82], [3.55, 7.33, 20.53], [5.75, 5.8, 20.53], [1.36, 6.59, 19.23], [5.75, 8.12, 19.21], [5.77, 5.83, 17.96], [3.55, 7.28, 17.95], [3.47, 0.43, 29.35], [1.46, 1.85, 29.35], [1.37, 8.89, 28.32], [5.75, 1.14, 28.38], [1.35, 1.93, 26.93], [3.58, 0.35, 26.93], [5.75, 1.14, 25.71], [1.37, 8.89, 25.69], [3.56, 0.37, 24.4], [1.37, 1.92, 24.4], [1.37, 8.89, 23.1], [5.75, 1.14, 23.1], [1.37, 1.92, 21.81], [3.56, 0.37, 21.82], [5.76, 1.15, 20.53], [1.37, 8.9, 20.53], [3.57, 0.34, 19.23], [1.35, 1.94, 19.21], [1.4, 8.96, 17.98], [5.74, 1.14, 17.95], [5.66, 3.53, 29.35], [3.65, 4.95, 29.35], [3.56, 2.69, 28.32], [1.37, 4.24, 28.38], [3.54, 5.03, 26.93], [5.77, 3.45, 26.93], [1.37, 4.24, 25.71], [3.56, 2.69, 25.69], [5.75, 3.47, 24.4], [3.56, 5.02, 24.4], [3.56, 2.69, 23.1], [1.37, 4.24, 23.1], [3.56, 5.01, 21.82], [5.75, 3.47, 21.8], [1.37, 4.25, 20.54], [3.56, 2.68, 20.52], [5.73, 3.49, 19.18], [3.6, 4.98, 19.23], [3.52, 2.61, 17.95], [1.39, 4.29, 17.97]], "largest_force_eV_per_A": 0.013}, "run_times": ["structure search with the learned potential PET-MAD and D3 (100 atoms): 146 s on 16 vCPUs (Intel Xeon).", "r²SCAN+rVV10 relaxation of a slab in our DFT code, 5 runs (40 to 100 atoms): 35 to 393 s each on 16 vCPUs (AMD EPYC).", "r²SCAN+rVV10 single point of a slab in our DFT code, 5 runs (40 to 100 atoms): 65 to 342 s each on 16 vCPUs (AMD EPYC)."]}